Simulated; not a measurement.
{"formula": "NiPtAu2", "space_group": "P4mm", "property": "band gap", "method": {"name": "HSE06, without phonons or spin–orbit coupling", "program": "dft", "known_error": "In our tests HSE06 closed several narrow gaps, of up to 0.3 eV, and an optical one of 0.75 eV. A zero can also be false where the real crystal has a lower symmetry."}, "notes": ["The remaining notes are on the crystal's structure and ground state.", "r²SCAN can give a metal moments that are too large, or that the real one lacks, and can choose the wrong order."], "caution": "The crystal's structure or ground state is in some doubt; see the notes after the results.", "values": {"band_gap_eV": 0.0}, "structure": {"cell": {"a": 2.818, "c": 7.71}, "sites": [["Ni", "1a", 0, 0, 0], ["Pt", "1b", 0.5, 0.5, 0.2095], ["Au", "1a", 0, 0, 0.4823], ["Au", "1b", 0.5, 0.5, 0.7669]], "relaxed_in": "r²SCAN", "starting_structure": "a calculated one from the Alexandria database"}, "ground_state": {"method": "r²SCAN", "program": "dft", "energy_above_hull_meV_per_atom": 69, "band_gap_eV": 0.0, "band_gap_with_spin_orbit_eV": 0.0, "magnetic_order": "antiferromagnetic", "kind_of_order_is_decided_in_this_method": false}, "notes_on_the_results": {"notes": ["The remaining notes are on the crystal's structure and ground state.", "The magnetic order is undecided, since the lowest states are too close to rank with confidence."]}, "run_times": {"this_property": ["HSE06 single point with band energies (8 atoms, 162 k-points, bands at 9 k-points, spin-polarised): 6.9 min on 16 vCPUs (AMD EPYC).", "HSE06 single point (8 atoms, 162 k-points, spin-polarised): 3.7 min on 16 vCPUs (AMD EPYC).", "Together these used 2.8 vCPU-hours."]}}